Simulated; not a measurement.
{"formula": "Mg2Zn3SeS4", "space_group": "I-4m2", "property": "point defect", "of": {"defect": "Se vacancy"}, "method": {"name": "DD-RSH-CAM supercell at one k-point, with the atoms held where r²SCAN left them after a search in PBEsol, and corrected for its size", "program": "VASP 6.6.1, with our DFT code for the band gap and the permittivities, and pydefect 0.10.1 for the correction", "known_error": "Seven anion vacancies' levels were 0.2 eV from measured ones on average."}, "notes": ["Charges from +2 to −2 were calculated, in a supercell of 90 atoms whose images lie 11.7 Å apart. There, at one mean-value k-point, away from Γ, VASP relaxed 13 defect structures with PBEsol, and then, with r²SCAN, the best at each charge that the defect held. A relaxation stops, often at its first step in the second functional, once it is predicted to gain under 4 meV more in the first or 8 meV in the second, and that gain is counted. One that runs out of steps may have up to 50 meV left. The size correction (after Kumagai and Oba) uses a static permittivity of 7.5 to 7.9 by axis.", "The remaining notes are on the crystal's structure and ground state.", "The gap in r²SCAN is typically 20 to 30% too narrow, by our tests."], "caution": "Some of these results are doubtful; see the notes after them.", "structure": {"cell": {"a": 3.917, "c": 27.898}, "sites": [["Mg", "4e", 0, 0, 0.1925], ["Zn", "2a", 0, 0, 0], ["Zn", "4e", 0, 0, 0.4066], ["Se", "2c", 0, 0.5, 0.25], ["S", "4f", 0, 0.5, 0.0467], ["S", "4f", 0, 0.5, 0.6403]], "relaxed_in": "r²SCAN", "starting_structure": "a calculated one, made by putting other elements into a structure from the Materials Project or the Crystallography Open Database and relaxing it with the learned potential PET-OMat"}, "values": {"host_band_gap_eV": 4.25, "stable_charges": [2, 0, -1], "further_charges_may_be_stable": true, "transition_levels": [{"charges": "+2/0", "above_valence_band_eV": 2.21, "below_conduction_band_eV": 2.05}, {"charges": "0/-1", "above_valence_band_eV": 3.97, "below_conduction_band_eV": 0.28}]}, "ground_state": {"method": "r²SCAN", "program": "our DFT code", "energy_above_hull_meV_per_atom": 41, "magnetic_order": "none"}, "notes_on_the_results": {"notes": ["VASP then ran DD-RSH-CAM on five of the defect's structures and on the perfect cell, with the atoms held. Those are the states that were stable in r²SCAN or might become so, and the hybrid hasn't tested any other charge. The valence-band top is the perfect cell's highest level, moved by r²SCAN's step from its k-point to the true top, and the gap of 4.3 eV is DD-RSH-CAM's by our DFT code. DD-RSH-CAM's share of exact exchange falls from 100% at short range to 21% at long range, which is the inverse of the crystal's electronic permittivity, and is half way between at 0.4 Å.", "As the Fermi level rises through the gap, the defect's charge goes from +2 to 0, then −1. (+2/0) lies 2.21 eV above the valence-band top and 2.05 eV below the conduction-band bottom. It takes more than one electron at once, but there the charge +1 lies 0.07 eV higher, so near that a negative U isn't shown. (0/−1) lies 3.97 eV above the valence-band top and 0.28 eV below the conduction-band bottom.", "Counting from the valence-band top, the study from r²SCAN's energies, in HSE06's gap of 3.5 eV, has (+2/0) at 1.73 eV; (0/−1) at 3.36 eV. That puts (+2/0) 1.80 eV and (0/−1) 0.17 eV below HSE06's conduction-band bottom.", "At a charge of +2, its 4 nearest Mg (at first 2.53 Å away) move about 0.6 Å outwards. At a charge of 0, its 4 nearest Mg (at first 2.53 Å away) move about 0.3 Å inwards. At a charge of −1, with one unpaired electron and 53% of the atoms' spin on four Mg, its 4 nearest Mg (at first 2.53 Å away) move about 0.4 Å inwards.", "The study in r²SCAN has these doubts, which the hybrid hasn't tested. With the Fermi level at the conduction-band bottom, S on Se's site and a distant vacancy of S together cost 1.0 eV less, so there this vacancy may turn into such a pair."]}, "run_times": {"this_property": ["Our DFT code, r²SCAN DFPT permittivity and Born charges with their ground state (10 atoms, 81 k-points, further k-points of its own for the field's response): 20 s on 16 vCPUs (AMD EPYC).", "Our DFT code, RPA@r²SCAN dielectric matrix at one q-point with its ground state (10 atoms, 9 k-points, 893 empty bands, 150 eV screening cutoff): 32 s on 16 vCPUs (AMD EPYC).", "Our DFT code, DD-RSH-CAM single point (10 atoms, 49 k-points): 41 s on 16 vCPUs (AMD EPYC).", "Our DFT code, DD-RSH-CAM's screened stand-in single point with band energies (10 atoms, 49 k-points, bands at 2 k-points): 58 s on 16 vCPUs (AMD EPYC).", "Our DFT code, r²SCAN single point (10 atoms, 49 k-points): 7 s on 4 vCPUs (AMD EPYC).", "Our DFT code, HSE06 single point with band energies (10 atoms, 49 k-points, bands at 2 k-points): 62 s on 16 vCPUs (AMD EPYC).", "Our DFT code, r²SCAN single point with band energies (10 atoms, 144 k-points, bands at 4 k-points): 10 s on 4 vCPUs (AMD EPYC).", "Our DFT code, r²SCAN DFPT Γ-point phonons, permittivity and Born charges with their ground state (10 atoms, 81 k-points, further k-points of its own for the field's response): 51 s on 4 vCPUs (AMD EPYC 9R45).", "pydefect, finite-size charge corrections, 18 runs: 2 to 4 s each on 4 vCPUs, summing to 41 s.", "Its runs, timed or not, include those on the perfect crystal, and the semilocal search for the defect's structures."]}}